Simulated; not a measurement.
{"formula": "SrLaFeVO6", "space_group": "P1", "property": "altermagnetism and spin splitting", "method": {"name": "r²SCAN+U (U = 2.5 eV on Fe and 1 eV on V)", "program": "dft", "known_error": "Its classing of a given order agreed with a second analysis for all 137 antiferromagnets in our tests, so it is as sure as the calculated order and structure."}, "notes": ["The remaining notes are on the crystal's structure and ground state.", "In our tests on oxides, the gap in r²SCAN with a U missed measured ones by 0.5 eV on average, and was about as often too wide as too narrow.", "r²SCAN+U can choose the wrong magnetic order, or give one to a crystal that really has none.", "With a U, an order of the d orbitals can distort a crystal far more than it really does."], "caution": "The crystal's structure or ground state is in some doubt; see the notes after the results.", "structure": {"cell": {"a": 5.489, "b": 5.523, "c": 12.349, "alpha": 102.62, "beta": 102.44, "gamma": 91.4}, "sites": [["Sr", "1a", 0, 0, 0], ["Sr", "1a", 0.3182, 0.3299, 0.6659], ["Sr", "1a", 0.6774, 0.6669, 0.3319], ["La", "1a", 0.1796, 0.1629, 0.3323], ["La", "1a", 0.4976, 0.4984, 0.9984], ["La", "1a", 0.806, 0.8233, 0.6659], ["Fe", "1a", 0.2461, 0.747, 0.5001], ["Fe", "1a", 0.4094, 0.9124, 0.8323], ["Fe", "1a", 0.587, 0.0825, 0.1655], ["V", "1a", 0.0871, 0.5816, 0.1659], ["V", "1a", 0.7487, 0.2454, 0.4977], ["V", "1a", 0.914, 0.4121, 0.8334], ["O", "1a", 0.005, 0.5494, 0.9991], ["O", "1a", 0.0105, 0.0148, 0.4787], ["O", "1a", 0.1198, 0.6632, 0.8106], ["O", "1a", 0.1569, 0.5984, 0.3304], ["O", "1a", 0.1931, 0.1992, 0.8525], ["O", "1a", 0.3145, 0.3197, 0.1481], ["O", "1a", 0.3436, 0.8235, 0.1864], ["O", "1a", 0.3455, 0.8784, 0.6659], ["O", "1a", 0.4916, 0.9352, 0.9997], ["O", "1a", 0.4932, 0.4892, 0.5169], ["O", "1a", 0.5142, 0.9839, 0.4799], ["O", "1a", 0.6429, 0.6407, 0.8157], ["O", "1a", 0.6635, 0.2165, 0.3348], ["O", "1a", 0.6964, 0.1755, 0.8532], ["O", "1a", 0.815, 0.3518, 0.144], ["O", "1a", 0.8316, 0.2637, 0.6665], ["O", "1a", 0.8653, 0.8608, 0.1855], ["O", "1a", 0.9753, 0.5204, 0.5218]], "relaxed_in": "r²SCAN+U (U = 2.5 eV on Fe and 1 eV on V)", "starting_structure": "a calculated one from the Materials Project"}, "values": {"is_altermagnet": false, "largest_spin_moment_within_a_sphere_μB": 3.94}, "ground_state": {"method": "r²SCAN+U", "program": "dft", "energy_above_hull_meV_per_atom": 34, "magnetic_order": "antiferromagnetic"}, "notes_on_the_results": {"notes": ["In the calculated order, spins are parallel out to 3.86 Å, and opposed in all of the Fe3–V2 pairs at 3.90 Å and in all of the Fe1–Fe2 pairs at 3.90 Å. An element's sites are numbered as they come in the structure. The real crystal's pattern can be another.", "It isn't an altermagnet, since a translation takes one spin's atoms to the other's, which makes the two spins' bands the same at every k-point. None of the orders that were searched is one.", "The remaining notes are on the crystal's structure and ground state.", "The crystal's relaxation began in space group I-4m2 with 30 atoms in the primitive cell, and didn't keep that symmetry.", "The lowest calculated mixture of competing phases rests on the fitted energy of Fe, with which that metal's compounds are usually off by 0.1 eV for each of its atoms, and seldom by over 0.3. Alloys and other metal-rich compounds of Fe are left out in r²SCAN+U, and one of them might lower the mixture."]}}